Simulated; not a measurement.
{"formula": "La2Ir3AuAs4", "space_group": "P-4m2", "property": "relaxed structure and formation energy", "method": {"name": "r²SCAN", "program": "dft", "known_error": "On compounds other than oxides and halides in our tests, it missed measured formation enthalpies by 0.06 eV per atom and volumes by 1.6% on average. Its competing phases and elements may have used any of our builds. Put on one zero, their energies agreed within 0.13 meV per atom in nine of ten, but about one magnetic run in fifty ended in another state."}, "notes": ["A learned potential took the relaxation's first steps, and DFT finished it. No distortion of lower symmetry was looked for, except any that an order of spins or orbitals brings, so the crystal may be unstable against one.", "The values with spin–orbit coupling rest on a further run, with no atom moved and the spins started along c. All the others leave it out.", "The hull is built from a list of measured and predicted phases of these elements, in the same method. Most of those were relaxed by a learned potential and then loosely by DFT, which in a few left the potential's cell as it was.", "In our tests the cohesive energies of 22 transition metals missed by 0.4 eV per atom on average, and a compound carries its elements' errors in proportion.", "The states at the Fermi level are averaged over about 0.1 eV.", "A label such as Ir1 counts that element's sites, in the structure's order.", "The formation energy is relative to double hcp La, fcc Ir, fcc Au and black As (not its usual form).", "Our list of phases has no other structure of this formula, so none was compared."], "caution": "Some of these results are doubtful; see the notes after them.", "values": {"formation_energy_eV_per_atom": -0.826, "energy_above_hull_meV_per_atom": 88, "cohesive_energy_eV_per_atom": 5.24, "band_gap_eV": 0.0, "states_at_fermi_level_per_eV_per_atom": 0.48, "unenhanced_sommerfeld_coefficient_mJ_per_K2_per_mol_of_atoms": 1.14, "density_g_per_cm3": 11.57, "volume_Å3_per_atom": 19.38, "magnetic_order": "ferromagnetic", "kind_of_order_is_decided_in_this_method": false, "net_moment_μB_per_formula_unit": 0.18, "formation_energy_with_spin_orbit_eV_per_atom": -0.823, "band_gap_with_spin_orbit_eV": 0.0, "states_at_fermi_level_with_spin_orbit_per_eV_per_atom": 0.46, "dimensions_of_bonding": 3, "is_polar": false, "nearest_neighbours_Å": {"Ir–As": 2.45, "Au–As": 2.62, "La–As": 3.28}, "neighbours": {"La": "8 As (4 at 3.28 and 4 at 3.33 Å), 7 Ir (2 at 3.35, 4 at 3.40 and 1 at 3.50 Å) and 2 Au at 3.35 Å [1 more As at 3.91 Å]", "Ir1": "4 As at 2.62 Å, 4 Au at 3.13 Å and 4 La at 3.35 Å [IrAs₄ tetrahedron, angles 106 to 116°]", "Ir2": "5 As (1 at 2.45 and 4 at 2.47 Å) and 5 La (4 at 3.40 and 1 at 3.50 Å) [distorted IrAs₅ square pyramid]", "Au": "4 As at 2.62 Å, 4 Ir at 3.13 Å and 4 La at 3.35 Å [AuAs₄ tetrahedron, angles 106 to 116°]", "As1 and As2": "4 Ir at 2.47 Å and 4 La at 3.28 Å", "As3": "3 Ir (1 at 2.45 and 2 at 2.62 Å), 2 Au at 2.62 Å and 4 La at 3.33 Å"}, "shortest_distances_of_other_pairs_Å": {"Ir–Ir": 3.82}, "lowest_mixture_of_other_formulas": [{"formula": "LaAs", "space_group": "Fm-3m", "share_of_atoms": 0.345, "formation_energy_eV_per_atom": -1.838, "structure_is_from": "the Materials Project"}, {"formula": "IrAs2", "space_group": "P2_1/c", "share_of_atoms": 0.341, "formation_energy_eV_per_atom": -0.555, "structure_is_from": "the Materials Project"}, {"formula": "Ir", "share_of_atoms": 0.186}, {"formula": "La14Au51", "space_group": "P-6", "share_of_atoms": 0.128, "formation_energy_eV_per_atom": -0.712, "structure_is_from": "the Materials Project"}], "energy_above_that_mixture_meV_per_atom": 88}, "structure": {"cell": {"a": 4.433, "c": 9.863}, "sites": [["La", "2g", 0, 0.5, 0.2552], ["Ir", "1a", 0, 0, 0], ["Ir", "2g", 0, 0.5, 0.6103], ["Au", "1b", 0.5, 0.5, 0], ["As", "1c", 0.5, 0.5, 0.5], ["As", "1d", 0, 0, 0.5], ["As", "2g", 0, 0.5, 0.8588]], "relaxed_in": "r²SCAN", "before_relaxation": {"source": "a calculated one from the Alexandria database", "space_group": "P-4m2", "cell": {"a": 4.468, "c": 9.887}, "sites": [["La", "2g", 0, 0.5, 0.2562], ["Ir", "1a", 0, 0, 0], ["Ir", "2g", 0, 0.5, 0.6103], ["Au", "1b", 0.5, 0.5, 0], ["As", "1c", 0.5, 0.5, 0.5], ["As", "1d", 0, 0, 0.5], ["As", "2g", 0, 0.5, 0.8587]]}}, "notes_on_the_results": {"notes": ["Through its 8 As, La shares faces with 4 La and 5 Ir, edges with 4 La, 2 Ir and 2 Au, and corners with 4 La, 8 Ir and 4 Au. Through its 4 As, Ir1 shares edges with 4 La and 4 Au, and corners with 8 La and 8 Ir (Ir–As–Ir 116 to 122°). Through its 5 As, Ir2 shares faces with 5 La, edges with 4 Ir, and corners with 4 La, 6 Ir (Ir–As–Ir 122 to 128°) and 2 Au. Through its 4 As, Au shares edges with 4 La and 4 Ir, and corners with 8 La, 4 Ir and 4 Au (Au–As–Au 116°).", "The magnetic order is undecided, since the lowest states are too close to rank with confidence. DFT often gives a metal weak moments that the real one lacks, so this one's may not be real."]}, "run_times": {"relaxation_and_ground_state": ["The learned potential PET-MAD, first guess at the structure, which DFT may not use (10 atoms): 11 s on 4 vCPUs (Intel Xeon).", "r²SCAN single point, 10 runs (10 atoms): from 16 s (192 k-points, light settings) to 41 s (486 k-points) on 4 vCPUs, summing to 4.8 min.", "r²SCAN single point, 10 runs (spin-polarised): from 15 s (20 atoms, 100 k-points, light settings) to 2.0 min (40 atoms, 50 k-points, light settings) on 16 vCPUs, summing to 6.0 min.", "r²SCAN relaxation (10 atoms, 196 k-points, 5 steps): 37 s on 4 vCPUs (Intel Xeon).", "r²SCAN single point with band energies (10 atoms, 512 k-points, bands at 126 k-points, spin-polarised): 37 s on 16 vCPUs (AMD EPYC).", "r²SCAN single point with density of states (10 atoms, 147 k-points, 1,176-point k-mesh for the density of states, spin-polarised): 23 s on 16 vCPUs (Intel Xeon).", "r²SCAN+SOC single point with density of states (10 atoms, 147 k-points, 1,176-point k-mesh for the density of states): 42 s on 16 vCPUs (AMD EPYC).", "Together these used 2.4 vCPU-hours."]}}